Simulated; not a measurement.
{"formula": "CaNi5Ga7", "space_group": "Imm2", "property": "electric field gradients and quadrupole couplings", "method": {"name": "r²SCAN", "program": "our DFT code", "known_error": "In our tests on 74 crystals, 83 quadrupole couplings of various elements lay typically 10% from the measured ones, and within 25% four times in five, though small ones can be far off."}, "notes": ["The gradients are for atoms at rest. Vzz is the tensor's principal value of largest size. A coupling is the size of eQVzz/h, for the isotope's tabulated quadrupole moment Q (Stone, IAEA, INDC(NDS)-0833, 2021). A site's number counts its element's sites in the structure's order."], "caution": "Some of these results are doubtful; see the notes after them.", "structure": {"cell": {"a": 5.036, "b": 8.581, "c": 8.35}, "sites": [["Ca", "2a", 0, 0, 0], ["Ni", "2b", 0, 0.5, 0.2682], ["Ni", "8e", 0.2461, 0.2591, 0.7523], ["Ga", "2a", 0, 0, 0.3536], ["Ga", "2a", 0, 0, 0.6622], ["Ga", "2b", 0, 0.5, 0.7373], ["Ga", "4d", 0, 0.2975, 0.4908], ["Ga", "4d", 0, 0.3428, 0.02]], "relaxed_in": "r²SCAN", "starting_structure": "a calculated one from the Alexandria database"}, "values": {"sites": {"Ca": {"Vzz_1e21_V_per_m2": 1.03, "asymmetry": 0.83, "isotope": "43Ca", "quadrupole_coupling_size_MHz": 1.02, "highest_NQR_line_MHz": 0.202}, "Ni1": {"Vzz_1e21_V_per_m2": -2.99, "asymmetry": 0.8, "isotope": "61Ni", "quadrupole_coupling_size_MHz": 11.7, "highest_NQR_line_MHz": 6.45}, "Ni2": {"Vzz_1e21_V_per_m2": 1.64, "asymmetry": 0.29, "isotope": "61Ni", "quadrupole_coupling_size_MHz": 6.41, "highest_NQR_line_MHz": 3.25}, "Ga1": {"Vzz_1e21_V_per_m2": 6.83, "asymmetry": 0.17, "Vzz_axis": "along a", "isotope": "69Ga", "quadrupole_coupling_size_MHz": 28.2, "highest_NQR_line_MHz": 14.2}, "Ga2": {"Vzz_1e21_V_per_m2": -3.09, "asymmetry": 0.75, "Vzz_axis": "along c (along its bonds to Ca and Ga)", "isotope": "69Ga", "quadrupole_coupling_size_MHz": 12.8, "highest_NQR_line_MHz": 6.97}, "Ga3": {"Vzz_1e21_V_per_m2": 9.33, "asymmetry": 0.63, "Vzz_axis": "along c", "isotope": "69Ga", "quadrupole_coupling_size_MHz": 38.6, "highest_NQR_line_MHz": 20.5}, "Ga4": {"Vzz_1e21_V_per_m2": -7.7, "asymmetry": 0.97, "Vzz_axis": "along c", "isotope": "69Ga", "quadrupole_coupling_size_MHz": 31.8, "highest_NQR_line_MHz": 18.2}, "Ga5": {"Vzz_1e21_V_per_m2": 6.87, "asymmetry": 0.93, "Vzz_axis": "along a", "isotope": "69Ga", "quadrupole_coupling_size_MHz": 28.4, "highest_NQR_line_MHz": 16.1}}}, "ground_state": {"method": "r²SCAN", "program": "our DFT code", "energy_above_hull_meV_per_atom": 59, "magnetic_order": "none"}, "notes_on_the_results": {"notes": ["By Löwdin's projections, Ga3's p orbital along the axis of Vzz holds 0.68 electrons, and the two across it 0.86 each on average; Ga4's p orbital along the axis of Vzz holds 0.91 electrons, and the two across it 0.74 each on average; Ga5's p orbital along the axis of Vzz holds 0.64 electrons, and the two across it 0.82 each on average. These counts move charge from anions to cations, so they compare only between sites with like neighbours, and to about 0.03 electron. In our tests an imbalance of under 0.2 electron followed the gradient poorly.", "The gradient at Ni1 and Ni2 is less sure than the known error says. In our repeats of gradients over 0.3 × 10²¹ V/m² that passed our other checks, our DFT code's and VASP's sizes differed by over a quarter at 17 of 48 sites of Ni and 12 of 44 of Ir, against 4% of all others.", "At Ca, Ni1 and Ni2, a coarser mesh of k-points may change the gradient by up to a quarter, or by 0.04 × 10²¹ V/m² where it is small.", "Where the asymmetry is near 1, Vzz's sign and axis say little."]}, "run_times": {"this_property": ["Our DFT code, r²SCAN single point with electric field gradients, 2 runs (13 atoms): 22 s (500 k-points) and 53 s (1,215 k-points) on 16 vCPUs (AMD EPYC).", "Our DFT code, r²SCAN single point (13 atoms, 500 k-points): 20 s on 16 vCPUs (AMD EPYC).", "Together these used 25 vCPU-minutes."]}}